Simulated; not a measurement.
{"formula": "RbLiU2S5", "space_group": "I4/mcm", "property": "altermagnetism and spin splitting", "method": {"name": "r²SCAN", "program": "dft", "known_error": "Its classing of a given order agreed with a second analysis for all 137 antiferromagnets in our tests, so it is as sure as the calculated order and structure."}, "notes": ["These values belong to the calculated collinear order, which may well not be the real one, and another order would have others.", "The values leave out spin–orbit coupling.", "The remaining notes are on the crystal's structure and ground state.", "A partly filled 5f shell has several states in r²SCAN, and a calculation can end in one that is up to 0.1 eV per atom above the lowest, with another gap and another ranking of the magnetic orders.", "The moments on uranium are the spins alone, without the orbital moment, which opposes the spin and is usually as large or larger. The real moments on uranium, and their order, may be quite different, or they may vanish.", "r²SCAN puts the filled 5f levels of uranium too high and the empty ones too low, so the real gap may be much wider than r²SCAN's.", "With spin–orbit coupling a gap in r²SCAN is usually too narrow, so it needn't be nearer the real one than the gap without.", "r²SCAN can choose the wrong magnetic order, or give one to a crystal that really has none."], "caution": "The crystal's structure or ground state is in some doubt; see the notes after the results.", "structure": {"cell": {"a": 7.691, "c": 14.122}, "sites": [["Rb", "4a", 0, 0, 0.25], ["Li", "4b", 0, 0.5, 0.25], ["U", "8h", 0.1644, 0.6644, 0], ["S", "4c", 0, 0, 0], ["S", "16l", 0.1429, 0.6429, 0.3794]], "relaxed_in": "r²SCAN", "starting_structure": "a calculated one from the Alexandria database"}, "values": {"is_altermagnet": false, "largest_spin_moment_within_a_sphere_μB": 1.87, "best_other_order_less_best_altermagnet_meV_per_magnetic_atom": -7.0}, "ground_state": {"method": "r²SCAN", "program": "dft", "energy_above_hull_meV_per_atom": 8, "magnetic_order": "antiferromagnetic"}, "notes_on_the_results": {"notes": ["In the calculated order, spins are opposed in all of the U–U pairs at 3.58 Å and in half at 4.06 Å. The real crystal's pattern can be another.", "It isn't an altermagnet, since a translation takes one spin's atoms to the other's, which makes the two spins' bands the same at every k-point. Of the orders that were searched, the best altermagnet lies 7 meV per U higher. That compares the best order of each sort on the structure and k-points of the search's rougher runs, and so leaves out what each gains by relaxing.", "The remaining notes are on the crystal's structure and ground state.", "The ground state's band edges weren't searched for again with spin–orbit coupling, so its gap with that may be too wide."]}}